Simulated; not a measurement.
{"formula": "MgIn2S4", "space_group": "Imma", "property": "relaxed structure and ground state", "method": {"name": "LDA", "program": "dft", "in_general": "The crystal is relaxed with density functional theory in a plane-wave PAW code, using LDA, the local density approximation, with spin. DFT starts from a learned potential's guess (PET-MAD or PET-OMat) where that lies near the starting structure, and from the starting structure too where the guess goes far. A few collinear magnetic orders are tried wherever a moment survives, and the relaxation keeps the starting symmetry unless such an order lowers it. All this is at 0 K, for perfectly ordered crystals, without zero-point energy, spin–orbit coupling, a Hubbard U or long-range dispersion forces.", "caveats": ["Its PAW files were made for PBE, and in tests two programs' LDA formation energies typically differed by 0.01 eV per atom, and by 0.02 in oxides.", "The real crystal is a cubic spinel that is mostly inverse, with Mg and In mixed on the octahedral sites. This is an ordered model of the wholly inverse one, in Imma, whose a and b axes lie at 45° to the cube's."]}, "values": {"volume_Å3_per_atom": 21.34, "density_g_per_cm3": 4.25, "formation_energy_eV_per_atom": -0.878, "band_gap_eV": 1.0, "least_direct_gap_eV": 1.0, "magnetic_order": "none"}, "structure": {"cell": {"a": 7.557, "b": 7.476, "c": 10.579}, "sites": [["Mg", "4a", 0, 0, 0], ["In", "4c", 0.25, 0.25, 0.25], ["In", "4e", 0, 0.25, 0.6152], ["S", "8h", 0, 0.0119, 0.2409], ["S", "8i", 0.2267, 0.25, 0.0078]], "relaxed_in": "LDA", "starting_structure": "a guess, made by putting its elements into the structure of NiFe2O4 from the Materials Project", "before_relaxation": {"space_group": "Imma", "cell": {"a": 7.584, "b": 7.587, "c": 10.657}, "sites": [["Mg", "4a", 0, 0, 0], ["In", "4c", 0.25, 0.25, 0.25], ["In", "4e", 0, 0.25, 0.6225], ["S", "8h", 0, 0.0135, 0.2477], ["S", "8i", 0.2404, 0.25, 0.0084]]}}, "notes_on_the_results": {"notes": ["Relaxed MgIn₂S₄: space group Imma, 14 atoms in the primitive cell, 21.34 Å³ per atom, 4.25 g/cm³", "Neighbours: Mg has 6 S (4 at 2.54 and 2 at 2.55 Å) [MgS₆ octahedron, angles 85 to 95°]. In1 has 6 S (2 at 2.57 and 4 at 2.60 Å) [InS₆ octahedron, angles 85 to 95°]. In2 has 4 S (2 at 2.44 and 2 at 2.48 Å) [InS₄ tetrahedron, angles 104 to 116°]. S1 has 3 In (1 at 2.48 and 2 at 2.60 Å) and 1 Mg at 2.55 Å. S2 has 2 In at 2.44 and 2.57 Å and 2 Mg at 2.54 Å. The shortest Mg–Mg distance is 3.74 Å, Mg–In 3.75 Å and In–In 3.78 Å.", "Formation energy: −0.878 eV per atom, from hcp Mg (space group P6_3/mmc), tetragonal In (space group I4/mmm) and orthorhombic S₈ (space group Fddd).", "Magnetism: no moments survive from a start with parallel spins.", "Band gap (LDA): 1.00 eV, direct, at Γ."]}, "run_times": {"this_calculation": ["The learned potential PET-MAD, first guess at the structure, which DFT may not use (14 atoms): 12 s on 4 vCPUs (Intel Xeon).", "LDA single point, 2 runs (14 atoms): 6 s (3×3×3 k-mesh, spin-polarised) and 9 s (5×5×5 k-mesh) on 4 vCPUs (AMD EPYC).", "LDA relaxation (14 atoms, 3×3×3 k-mesh, 4 steps): 8 s on 4 vCPUs (AMD EPYC).", "LDA single point with band energies, 3 runs (14 atoms, 3×3×3 k-mesh): from 6 s (bands at 15 k-points) to 10 s (bands at 54 k-points) on 4 vCPUs (AMD EPYC), summing to 23 s.", "Together these used 3.9 vCPU-minutes."]}}